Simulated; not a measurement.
{"formula": "TiCrNi14", "space_group": "P4/mmm", "property": "Bader charges", "method": {"name": "r²SCAN, with Bader's analysis of the density", "program": "our DFT code", "known_error": "In our tests on over 100 crystals, our DFT code's and VASP's mean charges of an element differed by 0.01 e in the median, and by about 0.3 e at most, in perchlorates, where our DFT code's match a calculation with all the electrons."}, "notes": ["Sites are numbered by element in the order of the structure's list, and are given only where an element's atoms differ by 0.05 e or more.", "A Bader charge is not an oxidation state: in a salt it's usually smaller, and in an alloy it also counts how the atoms share the space.", "Our own script averages the atoms' charges, and gives any maximum of the density on a bond between two like atoms of a non-metal or metalloid to those atoms.", "Electrons between the atoms, as in an electride, count as an atom's unless the density has a maximum there.", "The remaining notes are on the crystal's structure and ground state.", "r²SCAN puts the magnetic metals Cr, Fe and Co too low in energy beside many of their compounds, so one that has been made can seem unstable, most of all where that element is among its competing phases.", "r²SCAN can give a metal moments that are too large, or that the real one lacks, and can choose the wrong order."], "caution": "The crystal's structure or ground state is in some doubt; see the notes after the results.", "values": {"mean_charges_e": {"Ti": 1.44, "Cr": 0.86, "Ni": -0.16}, "charges_of_unlike_sites_e": {"Ni1": 0.01, "Ni2": 0.01, "Ni3": -0.01, "Ni4": -0.38, "Ni5": -0.19}, "mean_basin_volumes_Å3": {"Ti": 8.7, "Cr": 9.7, "Ni": 11.1}}, "structure": {"cell": {"a": 4.972, "c": 7.043}, "sites": [["Ti", "1a", 0, 0, 0], ["Cr", "1c", 0.5, 0.5, 0], ["Ni", "1b", 0, 0, 0.5], ["Ni", "1d", 0.5, 0.5, 0.5], ["Ni", "2e", 0, 0.5, 0.5], ["Ni", "2f", 0, 0.5, 0], ["Ni", "8r", 0.2508, 0.2508, 0.2553]], "relaxed_in": "r²SCAN", "starting_structure": "a calculated one from the Alexandria database"}, "ground_state": {"method": "r²SCAN", "program": "our DFT code", "energy_above_hull_meV_per_atom": 37, "magnetic_order": "ferrimagnetic", "kind_of_order_is_decided_in_this_method": false}, "notes_on_the_results": {"notes": ["The remaining notes are on the crystal's structure and ground state.", "The magnetic order is undecided, since the lowest states are too close to rank with confidence."]}, "run_times": {"this_property": ["Our DFT code, r²SCAN single point with Bader charges (16 atoms, 1,210 k-points, spin-polarised): 1.8 min on 16 vCPUs (AMD EPYC)."]}}